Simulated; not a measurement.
{"formula": "La2Y2Mg", "space_group": "C2/m", "property": "electric field gradients and quadrupole couplings", "method": {"name": "r²SCAN", "program": "dft", "known_error": "In our tests on 74 crystals, 83 quadrupole couplings of various elements lay typically 10% from the measured ones, and within 25% four times in five, though small ones can be far off."}, "notes": ["The gradients are for atoms at rest. Vzz is the tensor's principal value of largest size. A coupling is the size of eQVzz/h, for the isotope's tabulated quadrupole moment Q (Stone, IAEA, INDC(NDS)-0833, 2021)."], "caution": "Some of these results are doubtful; see the notes after them.", "structure": {"cell": {"a": 16.593, "b": 5.786, "c": 3.556, "beta": 102.07}, "sites": [["La", "4i", 0.3929, 0, 0.1716], ["Y", "4i", 0.193, 0, 0.4863], ["Mg", "2a", 0, 0, 0]], "relaxed_in": "r²SCAN", "starting_structure": "a calculated one from the Alexandria database"}, "values": {"sites": {"La": {"Vzz_1e21_V_per_m2": 9.49, "asymmetry": 0.19, "Vzz_axis": "along c (towards a neighbouring La)", "isotope": "139La", "quadrupole_coupling_size_MHz": 47.3, "highest_NQR_line_MHz": 10.1}, "Y": {"Vzz_1e21_V_per_m2": -4.43, "asymmetry": 0.2}, "Mg": {"Vzz_1e21_V_per_m2": -1.3, "asymmetry": 0.92, "isotope": "25Mg", "quadrupole_coupling_size_MHz": 6.25, "highest_NQR_line_MHz": 1.68}}}, "ground_state": {"method": "r²SCAN", "program": "dft", "energy_above_hull_meV_per_atom": 90, "magnetic_order": "none"}, "notes_on_the_results": {"notes": ["At Y and Mg, a coarser mesh of k-points may change the gradient by up to a quarter, or by 0.04 × 10²¹ V/m² where it is small.", "Where the asymmetry is near 1, Vzz's sign and axis say little."]}, "run_times": {"this_property": ["r²SCAN single point with electric field gradients, 2 runs (5 atoms): 10 s (1,176 k-points) and 12 s (2,432 k-points) on 16 vCPUs (AMD EPYC)."]}}